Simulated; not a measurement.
{"formula": "Ba4Y2Fe2O11", "space_group": "Pmc2_1", "property": "surface energy and band edges", "of": {"face": "(1 1 0)", "termination": "O, with 2 O at 0.54 Å beneath it as cut"}, "method": {"name": "r²SCAN+U (U = 2.5 eV on Fe) on a slab", "program": "dft", "known_error": "Magnets with a gap are untested, and on ten faces of other crystals ionisation energies were on average 0.8 eV too low in r²SCAN and 0.4 eV off in HSE06, and up to 1.7 and 1.1 too low. No slab in those tests had a U."}, "notes": ["The slab was started in the crystal's magnetic order, and no other was tried at the face.", "The moments are sizes, for each element's outermost atoms, however deep those lie. Each is within a sphere whose radius is about 0.4 of its atom's shortest bond, so a change in that bond at the face changes the value by that alone.", "In the slab's middle, the orbitals that have a U started from the crystal's own filling. Near its faces they went on from a thinner slab's, which had started from that too. The free atoms were slightly shaken. The outer ions' other fillings weren't searched, and one may lie lower.", "The slab is bare and stoichiometric. A learned potential (PET-OMat) chose its cut and starting positions, from which r²SCAN+U relaxed it, with its middle held. A reconstruction may have been missed.", "The remaining notes are on the crystal's structure and ground state.", "In our tests on oxides, the gap in r²SCAN with a U missed measured ones by 0.5 eV on average, and was about as often too wide as too narrow.", "r²SCAN+U can choose the wrong magnetic order, or give one to a crystal that really has none."], "structure": {"cell": {"a": 8.117, "b": 12.127, "c": 6.06}, "sites": [["Ba", "4c", 0.2276, 0.1071, 0], ["Ba", "4c", 0.2378, 0.3685, 0.4735], ["Y", "2a", 0, 0.3738, 0.9747], ["Y", "2b", 0.5, 0.1253, 0.502], ["Fe", "2a", 0, 0.1379, 0.485], ["Fe", "2b", 0.5, 0.3408, 0.9761], ["O", "2a", 0, 0.0199, 0.2951], ["O", "2a", 0, 0.2364, 0.729], ["O", "2a", 0, 0.2534, 0.2499], ["O", "2a", 0, 0.4873, 0.698], ["O", "2b", 0.5, 0.0198, 0.7909], ["O", "2b", 0.5, 0.2529, 0.2154], ["O", "2b", 0.5, 0.2912, 0.6982], ["O", "4c", 0.2276, 0.1286, 0.5083], ["O", "4c", 0.2929, 0.3939, 0.9911]], "relaxed_in": "r²SCAN+U (U = 2.5 eV on Fe)", "starting_structure": "a measured one from the Crystallography Open Database", "slab": {"atoms": 114, "thickness_A": 20.2, "surface_cell": {"a": 6.06, "b": 14.59, "gamma": 90.0}}}, "values": {"surface_energy_J_per_m2": 1.02, "ionisation_energy_eV": 4.64, "electron_affinity_eV": 3.98, "gap_at_face_eV": 0.66, "tensile_surface_stress_averaged_over_directions_N_per_m": -0.4, "outer_atoms_move_out_from_slab_middle_A": {"O": -0.1}, "moment_within_spheres_of_topmost_atoms_μB": {"Fe": 2.98}, "their_moment_within_spheres_in_the_crystal_μB": {"Fe": 3.23}}, "ground_state": {"method": "r²SCAN+U", "program": "dft", "energy_above_hull_meV_per_atom": 12, "magnetic_order": "ferrimagnetic"}, "notes_on_the_results": {"notes": ["A calculation of the band edges in HSE06 failed.", "The cut breaks 15.8 Ba–O (2.69 to 2.99 Å) and 4.5 Fe–O (1.80 to 1.86 Å) bonds per nm², besides 2.3 Ba–O (3.52 Å) contacts, for the two new faces together."]}, "run_times": {"this_property": ["The learned potential PET-OMat, first guess at the structure, which DFT may not use (38 atoms): 10 s on 4 vCPUs (Intel Xeon).", "The learned potential PET-OMat, screening and relaxations of candidate slabs, 4 runs: from 86 s (at most 96 atoms, 1 face) to 7.0 min (at most 200 atoms, 8 faces) on 16 vCPUs (AMD EPYC), summing to 14 min.", "r²SCAN+U relaxation in a fixed cell, 10 runs (spin-polarised): from 56 s (38 atoms, 12 k-points, cell with vacuum, 8 steps) to 30 min (76 atoms, 18 k-points, cell with vacuum, 9 steps) on 16 vCPUs, summing to 1.9 h.", "r²SCAN+U relaxation in a fixed cell (38 atoms, 360 k-points, spin-polarised, 7 steps): 11 min on 32 vCPUs (Intel Xeon).", "r²SCAN+U single point, 14 runs (spin-polarised): from 13 s (38 atoms, 6 k-points, cell with vacuum) to 18 min (114 atoms, 15 k-points, cell with vacuum) on 16 vCPUs, summing to 64 min.", "r²SCAN+U single point, 3 runs (114 atoms, 45 k-points, spin-polarised, cell with vacuum): 17 to 42 min each on 32 vCPUs (Intel Xeon), summing to 86 min.", "r²SCAN+U single point with band energies, 4 runs (spin-polarised): from 21 s (38 atoms, 32 k-points, bands at 1 k-point) to 17 min (114 atoms, 10 k-points, bands at 17 k-points, cell with vacuum) on 16 vCPUs, summing to 28 min.", "HSE06 single point with band energies (38 atoms, 18 k-points, bands at 7 k-points, spin-polarised): 3.6 min on 32 vCPUs (Intel Xeon).", "HSE06 single point (38 atoms, 6 k-points, spin-polarised, cell with vacuum): 83 min on 16 vCPUs (Intel Xeon).", "HSE06 single point, unfinished, 2 runs (76 atoms, spin-polarised, cell with vacuum): 7.5 h (8 k-points) and 7.5 h (6 k-points) on 32 vCPUs (Intel Xeon).", "Together these used 615 vCPU-hours.", "These runs were for 4 cuts of its faces together."]}}